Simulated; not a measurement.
{"formula": "CaCu4Al8", "space_group": "I4/mmm", "property": "optical response and colour of a metal", "method": {"name": "r²SCAN", "program": "dft", "known_error": "In our tests on 21 metals, its reflectance near 633 nm missed the measured one by 4 percentage points in the median, but by 19 to 28 in copper, TiN and AuAl₂, and in an earlier test by 38 in VN."}, "notes": ["The spectrum is that of independent particles, without local fields or spin–orbit coupling. The free electrons' damping isn't calculated, but taken as 0.1 eV. The transitions between bands are smeared by 0.1 eV, and their lifetimes, which would smooth peaks and dips, are left out.", "A reflectance is a flat surface's at normal incidence, and the colour is that of its mirror reflection in daylight. They and ε are means over polarisations. The film is free-standing and has that mean ε, and the sunlight is AM1.5G. The sphere is far smaller than the wavelength, and a value for a range is a mean over photon energy.", "r²SCAN puts the filled d bands of Cu too high, so any transitions from them begin too low, in a true metal by some tenths of an eV.", "The lowest plasmon is taken as the first energy at which ε₁ rises through zero with an ε₂ under 2, or under 5 if that zero is sharp. The strongest peak of energy loss can lie far higher. Over 8 eV ε₁ often grazes zero, so the plasmon can be many eV wide, and another zero could have counted. Its energy hasn't been tested against measurement."], "structure": {"cell": {"a": 8.769, "c": 5.106}, "sites": [["Ca", "2a", 0, 0, 0], ["Cu", "8f", 0.25, 0.25, 0.25], ["Al", "8i", 0.348, 0, 0], ["Al", "8j", 0.2789, 0.5, 0]], "relaxed_in": "r²SCAN", "starting_structure": "a calculated one from the Materials Project"}, "values": {"unscreened_plasma_energy_of_free_electrons_eV": 4.6, "polarisation_of_plasmon_and_onset": "none, as they are those of the mean ε", "lowest_plasmon_eV": 15.76, "interband_onset_eV": null, "reflectance_percent": {"450 nm": 72, "550 nm": 67, "633 nm": 66, "650 nm": 66}, "permittivity_at_633_nm": {"ε1": -4.7, "ε2": 39}, "interband_ε2": {"0.5 eV": 85, "0.75 eV": 60, "1 eV": 48, "1.25 eV": 43, "1.5 eV": 43, "2 eV": 38, "3 eV": 19, "5 eV": 5.6}, "plasmonic_quality_−ε1/ε2_at_633_nm": 0.12, "colour_CIELAB": {"L*": 85, "a*": 0, "b*": -4, "C*": 4}, "sunlight_absorbed_by_an_opaque_piece_percent": 32, "daylight_through_a_10_nm_film_percent": 10, "width_of_hyperbolic_range_eV": 0.0, "absorption_of_a_small_sphere_in_water_um2_per_um3": {"400 to 700 nm": 7.8, "700 to 1350 nm": 3.3}, "mean_interband_ε2_from_800_to_2500_nm": 53}, "ground_state": {"method": "r²SCAN", "program": "dft", "energy_above_hull_meV_per_atom": 0, "magnetic_order": "none"}, "notes_on_the_results": {"notes": ["The mean ε₁ first rises through zero at 1.19 eV, but with an ε₂ of 44 that is too damped to count as a plasmon. The lowest zero that is sharp, or has little loss, is the plasmon at 15.76 eV.", "The mean ε₂ of the transitions between bands is already over 1 at 0.3 eV, the lowest energy that is looked at, so no onset is given. A clear window, in which it stays under 1 just above the plasmon, is looked for only where the plasmon lies under 5 eV.", "The absorption of a small sphere of it in water has no strong, clear peak between 0.5 and 5 eV, but rises to 82 μm² per μm³ by 5 eV. The sphere's plasmon needs ε₁ near −3.5 and a small ε₂.", "From 1.19 eV to 1.83 eV, ε₁ is negative for one polarisation and positive for another. But to count as hyperbolic it has to be larger in size than ε₂ in both, and no such range is 0.05 eV wide. Within that stretch it comes nearest at 1.60 eV, where ε is −3.6 + 41i across c and 6.5 + 45i along c."]}, "run_times": {"this_property": ["r²SCAN single point with independent-particle optics (13 atoms, 320 k-points, 65 empty bands): 13 min on 4 vCPUs (AMD EPYC)."]}}